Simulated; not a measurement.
{"formula": "Sr6CaHf(BO3)6", "space_group": "R-3", "property": "point defect", "of": {"defect": "Hf vacancy"}, "method": {"name": "r²SCAN supercell at one k-point, searched from several starting structures in PBEsol, corrected for its size, and set against HSE06's band edges", "program": "VASP 6.6.1, with our DFT code for the band edges and the permittivity, and pydefect 0.10.1 for the correction"}, "notes": ["Charges from +2 to −4 were calculated, in a supercell of 128 atoms whose images lie 12.3 Å apart. There, at one mean-value k-point, away from Γ, VASP relaxed 50 defect structures with PBEsol, and then, with r²SCAN, the best at each charge that the defect held. A relaxation stops, often at its first step in the second functional, once it is predicted to gain under 4 meV more in the first or 8 meV in the second, and that gain is counted. One that runs out of steps may have up to 50 meV left. The size correction (after Kumagai and Oba) uses a static permittivity of 11.5 to 11.7 by axis.", "The band edges are HSE06's, by our DFT code, 6.5 eV apart. Aligned by the mean electrostatic potential, HSE06's valence-band top lies 0.84 eV below r²SCAN's, and its conduction-band bottom 0.32 eV above r²SCAN's, whose gap is 5.30 eV with the supercell's settings. These values leave out spin–orbit coupling, which narrows the ground state's gap by 0.03 eV. Unless it is said below, a deep level stays put while those edges move, so its depth changes by that edge's shift.", "Each charge's spin was chosen at a k-point that splits degenerate levels, and in PBEsol unless another came close there, so a higher one may be the true one. Only the nearest neighbours are listed, so longer bonds may be left out.", "The remaining notes are on the crystal's structure and ground state.", "The gap in r²SCAN is typically 20 to 30% too narrow, by our tests."], "caution": "Some of these results are doubtful; see the notes after them.", "structure": {"cell": {"a": 12.291, "c": 9.325}, "sites": [["Sr", "18f", 0.0362, 0.4666, 0.3128], ["Ca", "3a", 0, 0, 0], ["Hf", "3b", 0, 0, 0.5], ["B", "18f", 0.0597, 0.1961, 0.2376], ["O", "18f", 0.0068, 0.2641, 0.1906], ["O", "18f", 0.0345, 0.8669, 0.1538], ["O", "18f", 0.0437, 0.1587, 0.3825]], "relaxed_in": "r²SCAN", "starting_structure": "a calculated one from the Materials Cloud three-dimensional crystals database, as copied in the data set Massive Atomic Diversity"}, "values": {"stable_charges": null, "transition_levels": null, "formation_energy_with_fermi_level_at_valence_band_top_eV": null, "formation_energy_with_fermi_level_in_mid_gap_eV": null}, "ground_state": {"method": "r²SCAN", "program": "our DFT code", "energy_above_hull_meV_per_atom": 0, "magnetic_order": "none"}, "notes_on_the_results": {"notes": ["The defect's levels aren't settled, since at a charge of −1 and −2 a run didn't finish or didn't settle.", "The study goes on without counting those runs of the defect, so none of the numbers below is settled. As the Fermi level rises through the gap, the defect's charge goes from 0 to −3, then −4. (0/−3) isn't settled: at a charge of −1, a state that holds its hole may be missing. The charge of 0 may not be stable at all, since the state at a charge of −2 may lie lower. (−3/−4) lies 2.73 eV above the valence-band top and 3.73 eV below the conduction-band bottom: its hole traps itself on a pair of O that were 2.37 Å apart. That comes from the closed shell's own orbital, counted from the band edge, which avoids the self-interaction that spreads such a carrier. This level moves with that edge, so HSE06's shift is no part of its depth.", "At a charge of −4, its 6 nearest O (at first 2.06 Å away) move about 0.45 Å outwards. At a charge of 0, with two unpaired electrons and 87% of the atoms' spin on two O, one O atom nearby moves 1.7 Å, into the empty site, and then has 1 O at 1.25 Å, while 2 other O atoms move 0.9 Å. At a charge of −3 the defect has the trapped hole. It is shared by two O, which close from 2.37 to 2.21 Å and hold 63% and 27% of its orbital.", "Formation energy, not settled: 0.47 eV with the Fermi level in mid-gap (6.08 eV at the valence-band top and −12.45 eV at the conduction-band bottom), under the conditions of growth that favour the defect most, with a chemical potential, counted from the element at 0 K, of −9.47 eV for Hf, in equilibrium with O₂ gas at 1000 K and 1 bar, solid Sr₃(BO₃)₂ from the Materials Project, solid SrCaB₂O₅ (structure by analogy) and solid SrB₂O₄ from the Materials Project. Under the conditions that favour it least, it costs 6.83 eV more. Where the energy is below zero, the defect would form until it had moved the Fermi level.", "At a charge of −3 the defect can capture an electron from the conduction-band bottom, which frees 3.73 eV. Its luminescence isn't settled, since its levels aren't, so these numbers are only for information. The atoms then move, by 3.9 amu^½ Å in mass-weighted distance, and give 1.38 eV to phonons, so the emission peaks at 2.35 eV. Of that relaxation, 0.36 eV is the correction for the cell's size, mostly for the ions' polarisation beyond it. The motion and its forces are only those within the cell. By the forces that set off that motion, the phonons' mean energy is 79 meV, and so the Huang–Rhys factor is 18. That makes the band 0.78 eV wide at half its height in the cold, and 0.82 eV at 300 K. The two states' parabolas cross 1.00 eV up, which is the classical barrier to capture without light. Any error in HSE06's gap passes into these energies.", "At a charge of −1 and −2 at least one starting structure didn't settle, or rearranged the whole cell, and is left out. At a charge of −2 or above, the vacancy's holes can bond the anions around it in many ways. So further starting structures brought those anions together, or moved one towards the empty site. The most promising new structures, if any, were also relaxed in r²SCAN, and count where it finds them clearly lower. A still lower one isn't ruled out. At a charge of +1, r²SCAN's own state would be stable. It is left out, since this method can't put a further hole's energy on the same footing as the trapped first one's, so the defect may well turn positive.", "These further numbers aren't settled. States at a charge of +2, +1, −1 and −2 aren't counted, since this method can't put a further, loosely held hole on the same footing as the trapped first one. If they are counted, then by r²SCAN's own states, at +2, +1, 0, −1, −2, −3 and −4, without the trapped one, (+2/+1) lies 0.18 eV above the valence-band top, (+1/0) lies 0.84 eV above the valence-band top, the metastable (−1/−2) lies 1.58 eV above the valence-band top, (0/−2) lies 1.63 eV above the valence-band top and (−2/−3) lies 1.86 eV above the valence-band top."], "on_the_method": {"known_error": "This sort of defect wasn't checked systematically, but donors' levels deeper than 0.1 eV were 0.4 eV from measured ones on average, and anion vacancies' 0.6 eV; formation energies were 0.5 eV off for Schottky and Frenkel pairs, nearly all in halides, and a like calculation of neutral oxygen vacancies was 0.8 eV off."}}, "run_times": {"this_property": ["Our DFT code, HSE06 single point with band energies (32 atoms, 3×3×3 k-mesh, bands at 1 k-point): 1.8 min on 16 vCPUs (AMD EPYC).", "Our DFT code, r²SCAN single point with band energies (32 atoms, 54 k-points, bands at 4 k-points): 8 s on 16 vCPUs (AMD EPYC).", "Our DFT code, r²SCAN DFPT Γ-point phonons, permittivity and Born charges with their ground state (32 atoms, 3×3×3 k-mesh, further k-points of its own for the field's response): 65 s on 16 vCPUs (AMD EPYC).", "pydefect, finite-size charge corrections, 49 runs: 2 to 7 s each on 4 vCPUs, summing to 2.2 min.", "Its runs, timed or not, include those on the perfect crystal, and any on an element, but not those behind its hull of competing phases."]}}